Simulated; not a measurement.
{"series": "Binding of L, with a charge of −1, to give Pd(II) with 2 × L, at a net charge of 0", "what_changes": "the ligand L", "about": "These values are gathered from the members' own records, and the series may have further members that aren't given here. A pair of members is compared in the methods that have both. The methods disagree on it if two put it in opposite orders, each by more than any stated margin, and it's otherwise too close to tell if one is within that margin. Signs are counted likewise. A percentage is null where the mean size is within the margin. Agreement between methods doesn't show that they're right.", "quantities": [{"quantity": "log₁₀ K of binding, with 12 outer waters", "methods_and_checks": ["Single points in def2-TZVPD and SMD water, with any CCSD(T) in a local approximation (DLPNO) and near its basis limit, on B3LYP-D4's structures and vibrations of the lowest forms that a learned potential proposed, at 25 °C. Any CCSD(T) has ωB97M-V's outer waters. All methods share their arrangements, which scatter by about 6 kJ/mol a solute, so small differences between members may be chance. Against 553 binding constants that were measured, or follow from measured constants, ωB97M-V's values with 12 outer waters were 2.5 powers of ten off on average (50% of their mean size), with a mean error of +1.8. The other methods' average misses were: PBE0-D3(BJ) 3.3, r²SCAN-D4 2.9, CCSD(T) 2.5 (on 131). Between like-charged cases that differ only in the ion or the ligand, the 2741 changes were off by 67% of their measured mean size, and 92% of the 1754 of a power of ten or more had the right sign. Within one oxidation state, the 2708 changes were off by 67% of their measured mean size, and 92% of the 1736 of a power of ten or more had the right sign. The check of ωB97M-V, whose marks were 2 powers of ten, 50% and 85%, was missed."], "members": [{"member": "5-aminotetrazolate, as CH₂N₅⁻", "note": "[Pd(CH₃N₅)(OH)(H₂O)₂]⁺ + CH₂N₅⁻ ⇌ [Pd(CH₂N₅)(CH₃N₅)(OH)(H₂O)] + H₂O.", "ωB97M-V": 8.3, "PBE0-D3(BJ)": 8.3, "r²SCAN-D4": 9.4, "CCSD(T)": 9.0}, {"member": "acetate, as C₂H₃O₂⁻", "note": "[Pd(C₂H₃O₂)(H₂O)₃]⁺ + C₂H₃O₂⁻ ⇌ [Pd(C₂H₃O₂)₂(H₂O)₂] + H₂O.", "ωB97M-V": 0.8, "PBE0-D3(BJ)": 1.0, "r²SCAN-D4": 0.4, "CCSD(T)": 1.3}, {"member": "chloride, as Cl⁻", "note": "[PdCl(H₂O)₃]⁺ + Cl⁻ ⇌ [PdCl₂(H₂O)₂] + H₂O.", "ωB97M-V": 2.8, "PBE0-D3(BJ)": 4.2, "r²SCAN-D4": 3.4, "CCSD(T)": 4.5}, {"member": "glycinate, as C₂H₄NO₂⁻", "note": "[Pd(C₂H₄NO₂)(H₂O)₂]⁺ + C₂H₄NO₂⁻ ⇌ [Pd(C₂H₄NO₂)₂] + 2 H₂O. Its record lists a doubt.", "ωB97M-V": 12.2, "PBE0-D3(BJ)": 13.5, "r²SCAN-D4": 11.7, "CCSD(T)": 13.5}, {"member": "nitrate, as NO₃⁻", "note": "[Pd(NO₃)(H₂O)₃]⁺ + NO₃⁻ ⇌ [Pd(NO₃)₂(H₂O)₂] + H₂O.", "ωB97M-V": 2.0, "PBE0-D3(BJ)": 1.8, "r²SCAN-D4": 3.4, "CCSD(T)": 2.8}], "agreement": {"margin": 0.5, "all methods": {"on_each_member's_sign": {"agree": 4, "disagree": 0, "too_close_to_tell": 1}, "on_each_pair's_order": {"agree": 9, "disagree": 0, "too_close_to_tell": 1}}, "PBE0-D3(BJ) against ωB97M-V": {"on_each_member's_sign": {"agree": 5, "disagree": 0}, "on_each_pair's_order": {"agree": 10, "disagree": 0}, "mean_difference": 0.54, "mean_absolute_difference_as_percent_of_the_mean_size": 11.9, "mean_absolute_difference_in_changes_between_members_as_percent_of_their_mean_size": 15.5}, "r²SCAN-D4 against ωB97M-V": {"on_each_member's_sign": {"agree": 4, "disagree": 0, "too_close_to_tell": 1}, "on_each_pair's_order": {"agree": 9, "disagree": 0, "too_close_to_tell": 1}, "mean_difference": 0.44, "mean_absolute_difference_as_percent_of_the_mean_size": 15.3, "mean_absolute_difference_in_changes_between_members_as_percent_of_their_mean_size": 18.2}, "CCSD(T) against ωB97M-V": {"on_each_member's_sign": {"agree": 5, "disagree": 0}, "on_each_pair's_order": {"agree": 10, "disagree": 0}, "mean_difference": 1.0, "mean_absolute_difference_as_percent_of_the_mean_size": 19.2, "mean_absolute_difference_in_changes_between_members_as_percent_of_their_mean_size": 10.3}}}, {"quantity": "log₁₀ K of binding, with no outer waters", "methods_and_checks": ["Single points in def2-TZVPD and SMD water, with any CCSD(T) in a local approximation (DLPNO) and near its basis limit, on B3LYP-D4's structures and vibrations of the lowest forms that a learned potential proposed, at 25 °C. Each species' form was chosen by ωB97M-V, allowing for outer waters, and so needn't be its lowest without them, or in another method. Against 553 binding constants that were measured, or follow from measured constants, ωB97M-V's values with no outer waters were 9.3 powers of ten off on average (185% of their mean size), with a mean error of +9.3. The other methods' average misses were: PBE0-D3(BJ) 10.0, r²SCAN-D4 10.1, LC-ωPBE-D3(BJ) 10.4, CCSD(T) 9.1 (on 188). Between like-charged cases that differ only in the ion or the ligand, the 2741 changes were off by 121% of their measured mean size, and 93% of the 1754 of a power of ten or more had the right sign. Within one oxidation state, the 2708 changes were off by 120% of their measured mean size, and 93% of the 1736 of a power of ten or more had the right sign. The check of ωB97M-V, whose marks were 2 powers of ten, 50% and 85%, was missed."], "members": [{"member": "5-aminotetrazolate, as CH₂N₅⁻", "note": "[Pd(CH₃N₅)(OH)(H₂O)₂]⁺ + CH₂N₅⁻ ⇌ [Pd(CH₂N₅)(CH₃N₅)(OH)(H₂O)] + H₂O.", "ωB97M-V": 11.6, "PBE0-D3(BJ)": 13.0, "r²SCAN-D4": 13.4, "LC-ωPBE-D3(BJ)": 12.8, "CCSD(T)": 12.2}, {"member": "acetate, as C₂H₃O₂⁻", "note": "[Pd(C₂H₃O₂)(H₂O)₃]⁺ + C₂H₃O₂⁻ ⇌ [Pd(C₂H₃O₂)₂(H₂O)₂] + H₂O.", "ωB97M-V": 10.4, "PBE0-D3(BJ)": 11.4, "r²SCAN-D4": 12.5, "LC-ωPBE-D3(BJ)": 10.5, "CCSD(T)": 10.9}, {"member": "chloride, as Cl⁻", "note": "[PdCl(H₂O)₃]⁺ + Cl⁻ ⇌ [PdCl₂(H₂O)₂] + H₂O.", "ωB97M-V": 13.6, "PBE0-D3(BJ)": 14.9, "r²SCAN-D4": 15.1, "LC-ωPBE-D3(BJ)": 13.9, "CCSD(T)": 15.4}, {"member": "glycinate, as C₂H₄NO₂⁻", "note": "[Pd(C₂H₄NO₂)(H₂O)₂]⁺ + C₂H₄NO₂⁻ ⇌ [Pd(C₂H₄NO₂)₂] + 2 H₂O. Its record lists a doubt.", "ωB97M-V": 20.6, "PBE0-D3(BJ)": 22.0, "r²SCAN-D4": 22.1, "LC-ωPBE-D3(BJ)": 22.1, "CCSD(T)": 21.9}, {"member": "nitrate, as NO₃⁻", "note": "[Pd(NO₃)(H₂O)₃]⁺ + NO₃⁻ ⇌ [Pd(NO₃)₂(H₂O)₂] + H₂O.", "ωB97M-V": 1.8, "PBE0-D3(BJ)": 2.7, "r²SCAN-D4": 4.3, "LC-ωPBE-D3(BJ)": 1.5, "CCSD(T)": 2.6}], "agreement": {"margin": 0.5, "all methods": {"on_each_member's_sign": {"agree": 5, "disagree": 0}, "on_each_pair's_order": {"agree": 10, "disagree": 0}}, "PBE0-D3(BJ) against ωB97M-V": {"on_each_member's_sign": {"agree": 5, "disagree": 0}, "on_each_pair's_order": {"agree": 10, "disagree": 0}, "mean_difference": 1.2, "mean_absolute_difference_as_percent_of_the_mean_size": 10.3, "mean_absolute_difference_in_changes_between_members_as_percent_of_their_mean_size": 3.4}, "r²SCAN-D4 against ωB97M-V": {"on_each_member's_sign": {"agree": 5, "disagree": 0}, "on_each_pair's_order": {"agree": 10, "disagree": 0}, "mean_difference": 1.88, "mean_absolute_difference_as_percent_of_the_mean_size": 16.2, "mean_absolute_difference_in_changes_between_members_as_percent_of_their_mean_size": 6.4}, "LC-ωPBE-D3(BJ) against ωB97M-V": {"on_each_member's_sign": {"agree": 5, "disagree": 0}, "on_each_pair's_order": {"agree": 10, "disagree": 0}, "mean_difference": 0.56, "mean_absolute_difference_as_percent_of_the_mean_size": 5.9, "mean_absolute_difference_in_changes_between_members_as_percent_of_their_mean_size": 11.5}, "CCSD(T) against ωB97M-V": {"on_each_member's_sign": {"agree": 5, "disagree": 0}, "on_each_pair's_order": {"agree": 10, "disagree": 0}, "mean_difference": 1.0, "mean_absolute_difference_as_percent_of_the_mean_size": 8.6, "mean_absolute_difference_in_changes_between_members_as_percent_of_their_mean_size": 8.1}}}, {"quantity": "the product's shortest bond from the centre to that ligand, in Å", "methods_and_checks": ["B3LYP-D4 in C-PCM water, with no outer waters. Each species' form was chosen by ωB97M-V, allowing for outer waters, and so needn't be its lowest without them, or in another method."], "members": [{"member": "5-aminotetrazolate, as CH₂N₅⁻", "note": "In [Pd(CH₂N₅)(CH₃N₅)(OH)(H₂O)].", "B3LYP-D4": 2.0}, {"member": "acetate, as C₂H₃O₂⁻", "note": "In [Pd(C₂H₃O₂)₂(H₂O)₂].", "B3LYP-D4": 2.021}, {"member": "chloride, as Cl⁻", "note": "In [PdCl₂(H₂O)₂].", "B3LYP-D4": 2.289}, {"member": "glycinate, as C₂H₄NO₂⁻", "note": "In [Pd(C₂H₄NO₂)₂].", "B3LYP-D4": 2.019}, {"member": "nitrate, as NO₃⁻", "note": "In [Pd(NO₃)₂(H₂O)₂].", "B3LYP-D4": 2.027}]}]}